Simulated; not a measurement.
{"formula": "Y6Te3Se2S", "space_group": "C2/m", "property": "plasma frequency and Fermi velocity", "method": {"name": "r²SCAN+rVV10", "program": "The DFT code and BoltzTraP2 26.3.1", "known_error": "In our tests on 28 metals, its plasma frequencies missed the measured ones by 13% in the median and were mostly too high, most of all in the magnets Fe and FeSn, at 1.7 and 2.6 times the measured."}, "notes": ["BoltzTraP2 interpolated the bands from 1550 irreducible k-points. The sums over the Fermi surface are at 300 K, without spin–orbit coupling. The plasma frequency is Drude's, unscreened. All electrons are taken to have one mean free path λ, which isn't calculated. Correlations that make electrons heavier are left out."], "structure": {"cell": {"a": 7.178, "b": 12.472, "c": 7.317, "beta": 109.07}, "sites": [["Y", "4i", 0.2582, 0, 0.7151], ["Y", "8j", 0.2259, 0.3431, 0.7096], ["Te", "2a", 0, 0, 0], ["Te", "4g", 0, 0.3279, 0], ["Se", "4h", 0, 0.1657, 0.5], ["S", "2d", 0, 0.5, 0.5]], "relaxed_in": "r²SCAN+rVV10", "starting_structure": "a calculated one from the Alexandria database"}, "values": {"plasma_frequency_eV": 2.54, "rms_fermi_velocity_1e5_m_per_s": 4.56, "resistivity_times_mean_free_path_1e-16_ohm_m2": 37.8, "lowest_plasma_frequency_eV": 1.35, "highest_plasma_frequency_eV": 3.12, "resistivity_times_mean_free_path_along_best_axis_1e-16_ohm_m2": 26.3, "resistivity_times_mean_free_path_along_worst_axis_1e-16_ohm_m2": 110}, "ground_state": {"method": "r²SCAN+rVV10", "program": "dft", "energy_above_hull_meV_per_atom": 35, "magnetic_order": "none"}, "notes_on_the_results": {"notes": ["The plasma frequency is 3.12 eV along a, 2.80 along b and 1.35 normal to the ab plane, with a root mean square of 2.54. On their own k-mesh, these sums have 0.31 states per eV and atom at the Fermi level.", "The resistivity times λ is 26.3 × 10⁻¹⁶ Ω m² at 2° from a, 31.0 along b and 110 at 2° from the normal to the ab plane, with a harmonic mean of 37.8."]}, "run_times": {"this_property": ["r²SCAN+rVV10 single point with band energies, 7 runs (12 atoms, 160 k-points): from 14 s (bands at 88 k-points) to 57 s (bands at 1,550 k-points) on 16 vCPUs (AMD EPYC), summing to 3.6 min.", "BoltzTraP2, band interpolation and Boltzmann transport, 4 runs (12 atoms, 5 bands): from 3 s (88 irreducible k-points) to 16 s (1,550 irreducible k-points) on 4 vCPUs (AMD EPYC), summing to 29 s.", "Together these used 60 vCPU-minutes."]}}